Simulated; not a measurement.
{"formula": "Mg5MnRh6", "space_group": "Cmmm", "property": "vacancy", "of": {"defect": "Rh vacancy", "site": ["Rh", "8n", 0, 0.1634, 0.2528], "charge": 0}, "method": {"name": "r²SCAN supercell, relaxed in a fixed cell", "program": "dft", "known_error": "In 25 pure metals the vacancy's energy was 0.3 eV from the measured one on average and up to 1.1 eV off; no alloy or metallic compound was checked, and of magnetic compounds only two oxides, whose O vacancies were 0.3 and 0.9 eV too high."}, "notes": ["It is in an antiferromagnetic supercell of 96 atoms that repeats every 11.1 Å.", "In the compound the chemical potential of Rh is at most its element's, and wherever it is lower, the vacancy costs less by as much.", "An element's sites are numbered in the order in which the structure lists them.", "The remaining notes are on the crystal's structure and ground state.", "r²SCAN can give a metal moments that are too large, or that the real one lacks, and can choose the wrong order."], "structure": {"cell": {"a": 4.345, "b": 13.039, "c": 6.154}, "sites": [["Mg", "2a", 0, 0, 0], ["Mg", "4i", 0, 0.3333, 0], ["Mg", "4j", 0, 0.3318, 0.5], ["Mn", "2d", 0, 0, 0.5], ["Rh", "4l", 0, 0.5, 0.2584], ["Rh", "8n", 0, 0.1634, 0.2528]], "relaxed_in": "r²SCAN", "starting_structure": "a calculated one from the Alexandria database"}, "values": {"formation_energy_with_its_atom_put_in_its_element_eV": 1.34, "the_same_with_no_atom_moved_eV": 1.41, "element_as": "fcc Rh (space group Fm-3m)", "change_of_net_moment_muB": 0.1}, "ground_state": {"method": "r²SCAN", "program": "dft", "energy_above_hull_meV_per_atom": 0, "magnetic_order": "antiferromagnetic"}, "notes_on_the_results": {"notes": ["Of the sites that DFT relaxed, the cheapest is Rh2.", "Relaxing moves the nearest atoms: 1 Mn by 0.01 Å inwards; 7 Mg by 0.04 Å inwards on average; 5 Rh by 0.03 Å outwards on average.", "A learned potential (PET-OMat) gave DFT its first guesses, and found no other low minimum by pushing the atoms around this vacancy. Also relaxed: Rh1, 0.09 eV higher (its largest move is Mg's 0.09 Å)."]}, "run_times": {"this_property": ["The learned potential PET-OMat, relaxations of a supercell with a vacancy (95 atoms, 2 defect positions): 37 s on 16 vCPUs (AMD EPYC).", "r²SCAN relaxation in a fixed cell, 3 runs (16 k-points, spin-polarised, 4 steps): from 3.1 min (95 atoms) to 3.8 min (96 atoms) on 16 vCPUs (AMD EPYC), summing to 10 min.", "r²SCAN single point, 4 runs (spin-polarised): from 19 s (24 atoms, 4×4×4 k-mesh) to 4.5 min (24 atoms, 480 k-points) on 16 vCPUs (AMD EPYC), summing to 11 min.", "r²SCAN single point, 2 runs (95 atoms, 120 k-points, spin-polarised): 16 to 21 min each on 32 vCPUs (Intel Xeon).", "Together these used 25 vCPU-hours.", "Its runs, timed or not, include those on the perfect crystal, but not any shared ones behind its element's energy."]}}